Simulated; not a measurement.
{"step": "Si–Si + H₂O → Si–OH + H–Si", "site": "a vacancy of O", "place": "2.0 Å into the amorphous SiO₂ from interface 1, strained Si₀.₇₅Ge₀.₂₅(001) under SiO₂", "stack": "SiO₂ on strained Si₀.₇₅Ge₀.₂₅(001)", "series": ["the reactions of one O vacancy (at O200, a vacancy of O) in a stack of SiO₂ on strained Si₀.₇₅Ge₀.₂₅(001), by the reagent", "the step Si–Si + H₂O → Si–OH + H–Si, at the O vacancy of amorphous SiO₂ in a stack of SiO₂ on strained Si₀.₇₅Ge₀.₂₅(001), by its depth at interface 1, strained Si₀.₇₅Ge₀.₂₅(001) under SiO₂", "Si–Si + H₂O → Si–OH + H–Si, at the vacancy that O200 leaves in a stack of SiO₂ on Si(001) (model 3), and in stacks of the same bonding, by the channel's share of Ge"], "model": "The clean cell has 208 atoms and is 10.9 × 10.9 Å in the plane. It repeats 18 Å of Si₀.₇₅Ge₀.₂₅ and 12 Å of amorphous SiO₂, with no vacuum. In the plane the Si₀.₇₅Ge₀.₂₅ has r²SCAN's lattice constant of Si (a = 5.444 Å). The alloy is ordered, but its atoms that bond to the film's anions are all Si, and so are those that bear H. Its band edges are those of a 16-atom cell of another order, which in r²SCAN lay within 0.06 eV (about 10% of the gap) of the mean of six random 64-atom ones. The film is one small, fully bonded network of about 2.2 g/cm³, which stands in for the glass. The channel's atoms with one, two and three bonds to O number 2, 5 and 2 at interface 1, and 2, 5 and 0 at interface 2. The cell has the bonds of a model of SiO₂ on Si(001). That is one of 48 networks that were annealed by switching bonds under a model of springs, with six H atoms on chosen sorts of site. The learned potential PET-MAD relaxed the lowest, and r²SCAN chose among eight for a low energy, a clean gap, a small field in the channel and a usual density. The cell was aged until 47 anneals and pushes with PET-MAD proposed nothing that r²SCAN put 0.01 eV lower. r²SCAN then relaxed its atoms and its period. A real interface has many local structures, and this is only one. The disorder of so small a cell leaves a built-in field of about 0.5 V/nm in the film, in HSE06, which shifts its levels with depth. The alloy's order has two planes of pure Si and two of half Ge in turn, which a trend with depth will follow. The three planes beside interface 2 have no Ge.", "method": "Plane-wave PAW DFT in our DFT code, with waves that fade out about a cutoff of 510 eV and end at 561, the one k-point (¼, ¼, ¼) and 0.01 eV of Gaussian smearing. A model of springs sketched routes for this step, with its possible partners and the sides from which they meet. A learned potential followed those, and proposed 3 routes. The meta-GGA r²SCAN took a single point at each one's top, and relaxed the ends of the lowest 1, with all atoms free in a fixed lattice. It ran a climbing-image nudged elastic band of five inner images on 1 of them. The screened hybrid HSE06 then relaxed that route's ends and band again. The values in the double range-separated hybrid HISS are single points on HSE06's structures. The values in r²SCAN+rVV10 and the GGA RPBE are single points on r²SCAN's structures. The periodic images of each stage's fitted dipole are removed by this study's own model of layered dielectrics. Every functional's start, top and end were solved with a search for lower electronic states. This is one step at one site of one model, and another mechanism can be lower. The energies have no vibrations, tunnelling or temperature.", "known_errors": "Against 10 measured activation energies of H₂'s reaction with dangling bonds and of the H's loss, with zero-point terms, HSE06 was 0.35 eV off on average (16% of their size). That missed our marks, but beat predicting no change between like cases. The others' mean misses were: HISS 0.36 eV (17%), r²SCAN 0.39 eV (18%). At the Si and Ge of a channel, its barriers counted from H₂ in the gas were on average 0.33 eV too low (21%), and its energies to free an H atom 0.48 eV too high (18%). Some of the measured barriers count from H₂ dissolved in the oxide, which could move that first error by 0.1 eV (6%) either way. Those are all in Si, SiGe, SiC or SiO₂, and no other material's, passivant's or step's energy was checked. In 162 cases drawn at random, a wider search from another seed found a top over 0.1 eV lower in r²SCAN for 11, by up to 1.05 eV (65% of its barrier). In 124 cases, VASP's r²SCAN barrier on the same structures differed by 0.01 eV on average (0.9%). A site alone was relaxed once from the clean stack's structure, with no search for lower forms. ", "conventions": "The reaction energy is the end's less the start's. Each is this route's own local minimum, with the reactants or the products side by side, and their lowest form can lie well under it. Atoms keep their numbers in the clean stack, but for added ones and the site's own H, which follow those, and z runs across the layers. Each near atom is given in one periodic image, so a bond may cross the cell's edge. An IAO charge is an atom's charge in our DFT code's intrinsic atomic orbitals.", "bonds_in_HSE06": {"broken": ["Si105–Si117", "O209–H211"], "formed": ["Si105–H211", "Si117–O209"]}, "barrier_eV": {"HSE06": 1.08, "HISS": 1.1, "r²SCAN": 1.07, "r²SCAN+rVV10": 1.09, "RPBE": 1.13}, "reverse_barrier_eV": {"HSE06": 2.19, "HISS": 2.48, "r²SCAN": 2.21, "r²SCAN+rVV10": 2.17, "RPBE": 1.86}, "reaction_energy_eV": {"HSE06": -1.11, "HISS": -1.38, "r²SCAN": -1.14, "r²SCAN+rVV10": -1.08, "RPBE": -0.73}, "eV over the neutral site alone and H₂O in the gas": {"start": {"HSE06": 0.04, "HISS": -0.04, "r²SCAN": -0.19, "r²SCAN+rVV10": -0.4, "RPBE": 0.59}, "top": {"HSE06": 1.12, "HISS": 1.07, "r²SCAN": 0.88, "r²SCAN+rVV10": 0.68, "RPBE": 1.72}, "end": {"HSE06": -1.06, "HISS": -1.41, "r²SCAN": -1.32, "r²SCAN+rVV10": -1.49, "RPBE": -0.14}}, "agreement_of_the_functionals": {"spread_of_the_barrier": "0.06 eV, or 6% of HSE06's barrier", "all_give_the_reaction_energy_one_sign": true}, "paths": {"HSE06": {"distance_along_it_angstrom": [0.0, 0.8, 1.61, 2.41, 3.3, 4.28, 5.15], "uncorrected_energy_eV": [0.0, 0.15, 0.58, 1.08, -0.52, -1.02, -1.11], "lengths_angstrom": {"Si105–Si117": [2.48, 2.52, 2.69, 3.1, 3.47, 3.62, 3.58], "Si105–H211": [3.16, 2.79, 2.36, 2.0, 1.48, 1.47, 1.48], "Si117–O209": [2.22, 2.14, 2.03, 1.84, 1.66, 1.64, 1.64], "O209–H211": [0.97, 0.97, 0.97, 1.06, 1.86, 2.2, 2.31]}}, "r²SCAN": {"distance_along_it_angstrom": [0.0, 0.81, 1.59, 2.43, 3.39, 4.23, 5.16], "uncorrected_energy_eV": [0.0, 0.14, 0.54, 1.07, -0.64, -1.04, -1.14], "lengths_angstrom": {"Si105–Si117": [2.48, 2.53, 2.67, 3.07, 3.47, 3.62, 3.58], "Si105–H211": [3.18, 2.8, 2.39, 1.97, 1.47, 1.47, 1.48], "Si117–O209": [2.23, 2.17, 2.06, 1.86, 1.66, 1.64, 1.64], "O209–H211": [0.98, 0.97, 0.97, 1.09, 1.95, 2.22, 2.32]}}}, "hydrogen's_vibrations_in_r²SCAN": {"moving_atoms_with_all_others_held": ["H211"], "harmonic_modes_per_cm": {"start": [692, 1235, 3427], "top": [170, 959, 1835], "end": [749, 830, 2182]}, "note": "The top's unstable mode needs atoms that are held here, so it isn't among these, and the top's zero-point term keeps a mode too many.", "zero_point_energy_to_add_eV": {"barrier": {"H": -0.148, "D": -0.105}, "reverse_barrier": {"H": -0.049, "D": -0.035}, "reaction_energy": {"H": -0.099, "D": -0.07}}}, "rates": {"about": "Estimates as (kT/h) exp(−barrier/kT), with any zero-point term above, and with no entropy or tunnelling. They are for atoms that already lie as at that end, so the supply of a reactant isn't in them. A barrier under 0.15 eV has none, nor has a path with no top between its ends, or an end that is held or that lies over a dip. The isotope ratio is from the harmonic partition functions of the modes above. An error of 0.1 eV is a factor of 18 at 125 °C, and of 6 at 400 °C.", "forward at 125 °C": {"log10_per_second": {"HSE06": 1.1, "HISS": 0.9, "r²SCAN": 1.2, "r²SCAN+rVV10": 1.0, "RPBE": 0.5}, "spread_in_decades": 0.7, "rate_over_that_with_D_for_every_moving_H": 2.9}, "forward at 400 °C": {"log10_per_second": {"HSE06": 6.2, "HISS": 6.0, "r²SCAN": 6.2, "r²SCAN+rVV10": 6.1, "RPBE": 5.8}, "spread_in_decades": 0.4, "rate_over_that_with_D_for_every_moving_H": 1.7}, "reverse at 125 °C": {"log10_per_second": {"HSE06": -14.2, "HISS": -17.9, "r²SCAN": -14.4, "r²SCAN+rVV10": -13.9, "RPBE": -10.0}, "spread_in_decades": 7.9, "rate_over_that_with_D_for_every_moving_H": 1.3}, "reverse at 400 °C": {"log10_per_second": {"HSE06": -2.9, "HISS": -5.1, "r²SCAN": -3.0, "r²SCAN+rVV10": -2.7, "RPBE": -0.4}, "spread_in_decades": 4.7, "rate_over_that_with_D_for_every_moving_H": 1.1}}, "electrons_in_HSE06": {"gap of Si₀.₇₅Ge₀.₂₅, eV": 0.91, "start": {"iao_charges": {"O209": -0.71, "H210": 0.4, "H211": 0.39, "Si117": 1.45, "Si105": 0.46}}, "top": {"iao_charges": {"O209": -0.69, "H210": 0.43, "H211": 0.29, "Si117": 1.74, "Si105": 0.27}}, "end": {"iao_charges": {"O209": -0.85, "H210": 0.41, "H211": -0.15, "Si117": 1.82, "Si105": 0.7}}}, "ends_in_HSE06": {"start": [{"atom": "O209", "bonds_angstrom": {"H210": 0.965, "H211": 0.972}, "bond_angles_degrees": [105.1]}, {"atom": "H210", "bonds_angstrom": {"O209": 0.965}}, {"atom": "H211", "bonds_angstrom": {"O209": 0.972}}, {"atom": "Si117", "bonds_angstrom": {"O198": 1.635, "O183": 1.647, "O206": 1.675, "Si105": 2.476}, "bond_angles_degrees": [88.3, 100.1, 103.9, 106.7, 123.9, 125.0]}, {"atom": "Si105", "bonds_angstrom": {"O174": 1.675, "Si100": 2.335, "Ge103": 2.449, "Si117": 2.476}, "bond_angles_degrees": [94.4, 96.6, 103.1, 111.7, 116.4, 131.2]}], "end": [{"atom": "O209", "bonds_angstrom": {"H210": 0.96, "Si117": 1.638}, "bond_angles_degrees": [116.3]}, {"atom": "H210", "bonds_angstrom": {"O209": 0.96}}, {"atom": "H211", "bonds_angstrom": {"Si105": 1.481}}, {"atom": "Si117", "bonds_angstrom": {"O206": 1.614, "O198": 1.615, "O183": 1.62, "O209": 1.638}, "bond_angles_degrees": [102.1, 105.9, 106.1, 107.7, 115.8, 119.8]}, {"atom": "Si105", "bonds_angstrom": {"H211": 1.481, "O174": 1.653, "Si100": 2.246, "Ge103": 2.411}, "bond_angles_degrees": [102.2, 107.0, 108.4, 111.3, 112.3, 115.1]}]}, "near_atoms_in_HSE06_angstrom": {"start": {"H211": [-0.87, -1.09, -0.14], "O209": [-0.22, -1.08, 0.59], "H210": [-0.37, -1.91, 1.07], "Si105": [0.62, 1.66, -0.58], "Si117": [0.0, 0.84, 1.67], "O208": [-1.55, -1.34, -1.8], "O183": [-1.53, 0.53, 2.18], "Ge103": [2.22, 0.31, -1.84], "O206": [0.33, 2.37, 2.27], "O203": [0.44, -3.08, -1.27], "O198": [1.0, -0.06, 2.62], "O174": [1.31, 3.08, -0.01], "Si98": [-0.4, -2.36, -2.47], "O201": [3.23, -0.6, 1.52], "Si125": [3.42, -0.87, -0.08], "Si99": [-2.79, -0.36, -2.33], "O190": [-3.47, 0.26, -0.98], "O152": [2.93, -2.41, -0.35], "Si100": [-0.67, 2.65, -2.26], "Si123": [1.73, -3.51, -0.39], "Si135": [1.01, 3.61, 1.49], "Si137": [2.43, -0.7, 2.93], "Si126": [-2.23, -0.65, 3.04], "O188": [1.2, -3.72, 1.1], "O166": [-2.97, -1.79, 2.14], "H106": [-1.64, 3.6, -1.65], "O168": [-1.1, -1.48, 3.86], "O157": [-1.32, -3.75, 1.76], "Si127": [0.1, -4.48, 1.99], "Si124": [-2.81, -3.41, 2.32], "Ge93": [0.93, 3.99, -3.48]}, "top, those over 0.1 Å from the start": {"H211": [0.0, 0.0, 0.0], "O209": [-0.04, -0.7, 0.79], "H210": [-0.82, -1.28, 0.74], "Si105": [0.58, 1.72, -0.82], "Si117": [-0.05, 0.67, 2.03], "O183": [-1.6, 0.47, 2.43], "Ge103": [2.23, 0.37, -1.96], "O206": [0.3, 2.25, 2.17], "O203": [0.36, -2.91, -1.14], "O198": [0.98, -0.04, 3.04], "O201": [3.01, -0.5, 1.5], "Si125": [3.32, -0.8, -0.09], "O190": [-3.56, 0.29, -1.04], "Si100": [-0.65, 2.77, -2.45], "Si126": [-2.34, -0.76, 3.2], "H106": [-1.6, 3.71, -1.8], "O168": [-1.18, -1.59, 3.96], "O157": [-1.37, -3.87, 1.79], "Si124": [-2.84, -3.5, 2.37], "Ge93": [0.96, 4.07, -3.62]}, "end, those over 0.1 Å from the start": {"H211": [-0.58, 1.25, -0.32], "O209": [0.42, -0.44, 0.88], "H210": [-0.3, -0.61, 0.27], "Si105": [0.48, 1.93, -1.1], "Si117": [0.08, 0.51, 2.16], "O208": [-1.63, -1.17, -1.82], "O183": [-1.5, 0.34, 2.45], "Ge103": [2.14, 0.37, -1.91], "O206": [0.39, 2.1, 2.08], "O203": [0.29, -2.83, -1.1], "O198": [1.07, -0.08, 3.29], "O174": [1.17, 3.09, -0.15], "Si98": [-0.48, -2.23, -2.4], "O201": [3.06, -0.5, 1.61], "Si125": [3.23, -0.77, 0.0], "Si99": [-2.86, -0.23, -2.38], "O190": [-3.65, 0.35, -1.09], "O152": [2.8, -2.32, -0.26], "Si100": [-0.7, 2.99, -2.69], "Si123": [1.6, -3.42, -0.36], "Si135": [0.99, 3.44, 1.42], "Si137": [2.54, -0.75, 3.13], "Si126": [-2.29, -0.86, 3.21], "O188": [1.14, -3.87, 1.1], "O166": [-3.01, -1.95, 2.26], "H106": [-1.63, 3.9, -1.99], "O168": [-1.15, -1.7, 3.98], "O157": [-1.39, -4.0, 1.88], "Si127": [0.09, -4.61, 2.06], "Si124": [-2.85, -3.57, 2.43], "Ge93": [0.99, 4.21, -3.76]}}, "run_times": ["r²SCAN relaxation in our DFT code (208 atoms): 37 s on 16 vCPUs (AMD EPYC).", "r²SCAN single point with a search for lower states in our DFT code, 5 runs (207 to 210 atoms): 97 to 152 s each on 16 vCPUs (AMD EPYC, Intel Xeon).", "sketches of the reaction's routes from a model of springs: 5 s on 2 vCPUs (Intel Xeon).", "searches for saddles and their ends with a learned potential, and not DFT (210 atoms): 160 s on one shared H100.", "r²SCAN single point in our DFT code, 3 runs (210 atoms): 26 to 60 s each on 16 vCPUs (AMD EPYC, Intel Xeon).", "r²SCAN relaxation of a reaction's end in our DFT code, 3 runs (207 to 210 atoms): 148 to 429 s each on 16 vCPUs (Intel Xeon).", "r²SCAN elastic band in our DFT code (210 atoms): 700 s on 16 vCPUs (AMD EPYC).", "HSE06 relaxation in our DFT code (208 atoms): 221 s on 16 vCPUs (AMD EPYC).", "HSE06 single point with a search for lower states in our DFT code, 2 runs (207 to 208 atoms): 29 to 34 s each on one H100.", "HSE06 relaxation of a reaction's end in our DFT code, 2 runs (210 atoms): 485 to 1,885 s each on 16 vCPUs (Intel Xeon).", "HSE06 elastic band in our DFT code (210 atoms): 2,065 s on 32 vCPUs (AMD EPYC 9755).", "HSE06 single point with a search for lower states in our DFT code, 3 runs (210 atoms): 449 to 647 s each on 32 vCPUs (AMD EPYC, Intel Xeon).", "HSE06 relaxation of a reaction's end in our DFT code (207 atoms): 14 s on one H100.", "HISS single point with a search for lower states in our DFT code, 3 runs (210 atoms): 386 to 752 s each on 32 vCPUs (AMD EPYC, Intel Xeon).", "HISS single point with a search for lower states in our DFT code (208 atoms): 58 s on one H200.", "HISS single point with a search for lower states in our DFT code (207 atoms): 44 s on one H100.", "RPBE single point with a search for lower states in our DFT code, 5 runs (207 to 210 atoms): 51 to 256 s each on 16 vCPUs (AMD EPYC, Intel Xeon, Intel Xeon 6975P-C).", "r²SCAN+rVV10 single point with a search for lower states in our DFT code, 5 runs (207 to 210 atoms): 75 to 211 s each on 16 vCPUs (AMD EPYC, AMD EPYC 9755, Intel Xeon).", "r²SCAN displacements of hydrogen in our DFT code, 3 runs (210 atoms): 190 to 811 s each on 16 vCPUs (Intel Xeon)."]}